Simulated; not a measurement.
{"formula": "Ba2Pd4GaSn", "space_group": "P-3m1", "property": "Mössbauer parameters", "of": {"nucleus": "119Sn"}, "method": {"name": "r²SCAN", "program": "dft", "known_error": "In our tests its isomer shifts missed 27 measured ones by 0.12 mm/s on average, and its splittings were typically a quarter off, and too large for tin(II)."}, "notes": ["The parameters are for atoms at rest. Velocities are for the γ ray of 23.87 keV. The splitting has the sign of eQVzz, for the excited level's tabulated quadrupole moment Q of −132 mb (Stone, IAEA, INDC(NDS)-0833, 2021).", "The isomer shift is against CaSnO₃ or SnO₂, from the density at the nucleus by a straight line that is fitted to the measured shifts of 27 sites. How well it ranks similar crystals hasn't been tested.", "Spin–orbit coupling is left out, which can move the gradients at and beside Sn. In our tests it moved some heavy elements' by next to nothing, and Bi's in Bi₂Se₃ by over half."], "structure": {"cell": {"a": 4.537, "c": 11.197}, "sites": [["Ba", "2d", "1/3", "2/3", 0.2459], ["Pd", "2d", "1/3", "2/3", 0.5468], ["Pd", "2d", "1/3", "2/3", 0.9615], ["Ga", "1a", 0, 0, 0], ["Sn", "1b", 0, 0, 0.5]], "relaxed_in": "r²SCAN", "starting_structure": "a calculated one from the Open Quantum Materials Database"}, "values": {"sites": {"Sn": {"isomer_shift_mm_per_s": 1.64, "quadrupole_splitting_mm_per_s": -1.26, "Vzz_1e21_V_per_m2": 15.2, "asymmetry": 0, "Vzz_axis": "along c"}}}, "ground_state": {"method": "r²SCAN", "program": "dft", "energy_above_hull_meV_per_atom": 51, "magnetic_order": "none"}, "notes_on_the_results": {"notes": ["By Löwdin's projections, Sn's valence shell holds 1.34 s and 2.90 p electrons, of which the p orbital along the axis of Vzz holds 0.95 electrons, and the two across it 0.98 each on average. These counts move charge from anions to cations, so they compare only between sites with like neighbours, and to about 0.03 electron. In our tests an imbalance of under 0.2 electron followed the gradient poorly. In a few test crystals an s electron was worth about +3.6 mm/s of shift, and a p electron −0.4."]}, "run_times": {"this_property": ["r²SCAN single point with electric field gradients, 2 runs (8 atoms): 13 s (1,125 k-points) and 15 s (1,944 k-points) on 16 vCPUs (AMD EPYC).", "r²SCAN single point (8 atoms, 605 k-points): 36 s on 4 vCPUs (AMD EPYC).", "Together these used 9.9 vCPU-minutes."]}}